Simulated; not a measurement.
{"formula": "PtS2", "space_group": "Pnma", "property": "relaxed structure and formation energy", "method": {"name": "r²SCAN", "program": "dft", "known_error": "On compounds other than oxides and halides in our tests, it missed measured formation enthalpies by 0.06 eV per atom and volumes by 1.6% on average. Its competing phases and elements may have used any of our builds. Put on one zero, their energies agreed within 0.13 meV per atom in nine of ten, but about one magnetic run in fifty ended in another state."}, "notes": ["A learned potential took the relaxation's first steps, and DFT finished it. No distortion of lower symmetry was looked for, except any that an order of spins or orbitals brings, so the crystal may be unstable against one.", "The values with spin–orbit coupling rest on a further run, with no atom moved. All the others leave it out.", "The hull is built from a list of measured and predicted phases of these elements, in the same method. Most of those were relaxed by a learned potential and then loosely by DFT, which in a few left the potential's cell as it was.", "In our tests the cohesive energies of 22 transition metals missed by 0.4 eV per atom on average, and a compound carries its elements' errors in proportion.", "A label such as S1 counts that element's sites, in the structure's order.", "The formation energy is relative to fcc Pt and orthorhombic S₈."], "caution": "Some of these results are doubtful; see the notes after them.", "values": {"formation_energy_eV_per_atom": -0.365, "energy_above_hull_meV_per_atom": 86, "cohesive_energy_eV_per_atom": 4.23, "band_gap_eV": 0.57, "gap_is_direct": false, "least_direct_gap_eV": 0.85, "density_g_per_cm3": 7.69, "volume_Å3_per_atom": 18.65, "magnetic_order": "none", "formation_energy_with_spin_orbit_eV_per_atom": -0.367, "band_gap_with_spin_orbit_eV": 0.59, "least_direct_gap_with_spin_orbit_eV": 0.88, "dimensions_of_bonding": 3, "is_polar": false, "nearest_neighbours_Å": {"Pt–S": 2.38}, "neighbours": {"Pt": "6 S (2 at 2.38, 1 at 2.39 and 3 at 2.41 Å) [PtS₆ octahedron, angles 83 to 100°]", "S1": "3 Pt (2 at 2.38 and 1 at 2.41 Å)", "S2": "3 Pt (1 at 2.39 and 2 at 2.41 Å)"}, "shortest_distances_of_other_pairs_Å": {"Pt–Pt": 3.56}, "lowest_mixture_of_other_formulas": [{"formula": "PtS", "space_group": "P4_2/mmc", "share_of_atoms": 0.667, "formation_energy_eV_per_atom": -0.546, "structure_is_from": "the Materials Project"}, {"formula": "S", "share_of_atoms": 0.333}], "energy_above_that_mixture_meV_per_atom": -1}, "measured": ["Measured on PtS2 (P-3m1): band gap 0.95 eV.", "Measured on PtS2 (P-3m1): band gap 0.95 eV (layer-type structure).", "Measured on PtS2 (P-3m1): cohesive energy 4.25 eV per atom (heats of formation).", "Measured on PtS2 (hexagonal, P-3m1): density 7.66 g/cm³ (powder).", "Measured on PtS2 (P-3m1): density 7.85 g/cm³ (300 K).", "Measured on PtS2 (P-3m1): formation enthalpy -26.64 kcal/mol (298 K).", "Measured on PtS2 (P-3m1): formation enthalpy -108.8 kJ/mol.", "Measured on PtS2 (P-3m1): formation enthalpy -110 kJ/mol (298 K, thermochemical tables).", "Measured on PtS2 (P-3m1): volume 18.26 Å³/atom (diffraction)."], "structure": {"cell": {"a": 10.856, "b": 3.563, "c": 5.787}, "sites": [["Pt", "4c", 0.1366, 0.25, 0.0775], ["S", "4c", 0.235, 0.25, 0.4511], ["S", "4c", 0.4889, 0.25, 0.7278]], "relaxed_in": "r²SCAN", "before_relaxation": {"source": "a calculated one from the Open Quantum Materials Database", "space_group": "Pnma", "cell": {"a": 10.72, "b": 3.599, "c": 5.875}, "sites": [["Pt", "4c", 0.138, 0.25, 0.0784], ["S", "4c", 0.2322, 0.25, 0.4528], ["S", "4c", 0.4893, 0.25, 0.7257]]}}, "notes_on_the_results": {"notes": ["With a gap as narrow as this crystal's, r²SCAN can put the wrong valley lowest, as it does in Ge.", "Through its 6 S, Pt shares edges with 4 Pt, and corners with 4 Pt (Pt–S–Pt 122°).", "The crystal lies 86 meV per atom above another structure of this formula, a measured one (COD 1541044) in space group P-3m1. That structure has a formation energy of −0.450 eV per atom and 20.4 Å³ per atom, and is listed with 3 atoms in its primitive cell. On its own mesh of k-points, that structure's gap is 1.4 eV in r²SCAN.", "No moments survive from a start with parallel spins.", "The band gap is indirect, from a point near k = (0.28, 0, 0.26) to a point near k = (0, 0.29, 0). The least direct gap lies at a point near k = (0.04, 0.01, 0.37). Here k is in the reciprocal axes of the conventional cell.", "At its size, the gap in r²SCAN is typically 20 to 40% too narrow, by our tests, and can be under half the real one."]}, "run_times": {"relaxation_and_ground_state": ["The learned potential PET-MAD, first guess at the structure, which DFT may not use (12 atoms): 13 s on 4 vCPUs (AMD EPYC).", "r²SCAN single point, 4 runs (12 atoms): from 7 s (60 k-points) to 20 s (180 k-points) on 4 vCPUs (Intel Xeon), summing to 58 s.", "r²SCAN relaxation (12 atoms, 80 k-points, 6 steps): 23 s on 4 vCPUs (Intel Xeon).", "r²SCAN single point with band energies (12 atoms, 96 k-points, bands at 131 k-points): 9 s on 16 vCPUs (Intel Xeon).", "r²SCAN single point with band energies, 2 runs (12 atoms, 96 k-points): 13 s (bands at 10 k-points) and 19 s (bands at 37 k-points) on 4 vCPUs.", "r²SCAN+SOC single point with band energies (12 atoms, 60 k-points, bands at 17 k-points): 19 s on 16 vCPUs (Intel Xeon).", "Together these used 16 vCPU-minutes."]}}